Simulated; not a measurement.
{"formula": "Mg5ZnIn6", "space_group": "Immm", "property": "optical response and colour of a metal", "method": {"name": "r²SCAN", "program": "dft", "known_error": "In our tests on 21 metals, its reflectance near 633 nm missed the measured one by 4 percentage points in the median, but by 19 to 28 in copper, TiN and AuAl₂, and in an earlier test by 38 in VN."}, "notes": ["The spectrum is that of independent particles, without local fields or spin–orbit coupling. The free electrons' damping isn't calculated, but taken as 0.1 eV. The transitions between bands are smeared by 0.1 eV, and their lifetimes, which would smooth peaks and dips, are left out.", "A reflectance is a flat surface's at normal incidence, and the colour is that of its mirror reflection in daylight. They and ε are means over polarisations. The film is free-standing and has that mean ε, and the sunlight is AM1.5G. The sphere is far smaller than the wavelength, and a value for a range is a mean over photon energy.", "The lowest plasmon is taken as the first energy at which ε₁ rises through zero with an ε₂ under 2, or under 5 if that zero is sharp. The strongest peak of energy loss can lie far higher. Over 8 eV ε₁ often grazes zero, so the plasmon can be many eV wide, and another zero could have counted. Its energy hasn't been tested against measurement."], "values": {"unscreened_plasma_energy_of_free_electrons_eV": 8.45, "least_unscreened_plasma_energy_over_polarisations_eV": 7.76, "polarisation_of_plasmon_and_onset": "along a", "lowest_plasmon_eV": 11.5, "interband_onset_eV": null, "reflectance_percent": {"450 nm": 86, "550 nm": 85, "633 nm": 83, "650 nm": 83}, "permittivity_at_633_nm": {"ε1": -33, "ε2": 27}, "interband_ε2": {"0.5 eV": 73, "0.75 eV": 29, "1 eV": 31, "1.25 eV": 46, "1.5 eV": 28, "2 eV": 24, "3 eV": 6.0, "5 eV": 1.1}, "plasmonic_quality_−ε1/ε2_at_633_nm": 1.3, "colour_CIELAB": {"L*": 94, "a*": 0, "b*": -1, "C*": 1}, "sunlight_absorbed_by_an_opaque_piece_percent": 15, "daylight_through_a_10_nm_film_percent": 13, "width_of_hyperbolic_range_eV": 0.0, "absorption_of_a_small_sphere_in_water_um2_per_um3": {"400 to 700 nm": 5.0, "700 to 1350 nm": 2.0}, "mean_interband_ε2_from_800_to_2500_nm": 37}, "structure": {"cell": {"a": 4.484, "b": 8.768, "c": 13.568}, "sites": [["Mg", "2a", 0, 0, 0], ["Mg", "4i", 0, 0, 0.3441], ["Mg", "4j", 0.5, 0, 0.1699], ["Zn", "2d", 0.5, 0, 0.5], ["In", "4h", 0, 0.2523, 0.5], ["In", "8l", 0, 0.2503, 0.166]], "relaxed_in": "r²SCAN", "starting_structure": "a calculated one from the Alexandria database"}, "ground_state": {"method": "r²SCAN", "program": "dft", "energy_above_hull_meV_per_atom": 35, "magnetic_order": "none"}, "notes_on_the_results": {"notes": ["The free electrons' plasma energy is 8.45 eV (8.8 along a, 7.8 along b and 8.7 along c). The plasmon is given for light polarised along a, where the crystal conducts best. With the transitions between bands, the lowest plasmon lies at 11.50 eV, where that polarisation's ε₁ rises through zero and ε₂, with the free electrons' part, is 0.12.", "Up to 8 eV, the mean ε₂ of the transitions between bands has a local peak of 49 at 1.2 eV. For light polarised along a, the ε₂ of the transitions between bands is already over 1 at 0.3 eV, the lowest energy that is looked at, so no onset is given. A clear window, in which it stays under 1 just above the plasmon, is looked for only where the plasmon lies under 5 eV.", "At 633 nm, by axis, ε is −37 + 18i along a, −25 + 43i along b and −38 + 18i along c. Depending on the polarisation, it reflects 87% along a, 75% along b and 88% along c, a contrast of 12 points by the unrounded values.", "Between 0.5 and 5 eV, a small sphere of it in water absorbs with its most prominent peak at 1.48 eV, where its cross-section for each volume is 3.6 μm² per μm³ and ε is −7.5 + 19i for the polarisation that absorbs most. By 5 eV that cross-section has risen further, to 91. The sphere's plasmon needs ε₁ near −3.5 and a small ε₂.", "From 1.56 eV to 1.69 eV, ε₁ is negative for one polarisation and positive for another. But to count as hyperbolic it has to be larger in size than ε₂ in both, and no such range is 0.05 eV wide. Within that stretch it comes nearest at 1.60 eV, where ε is −50 + 30i along a, 2.9 + 31i along b and −52 + 31i along c."]}, "run_times": {"this_property": ["r²SCAN single point with independent-particle optics (12 atoms, 288 k-points, 144-point k-mesh for the optics, 149 bands, k·p interpolation between the k-points): 4.1 min on 4 vCPUs (AMD EPYC)."]}}